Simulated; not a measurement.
{"formula": "V5Ga4", "space_group": "I4/mmm", "property": "Bader charges", "method": {"name": "r²SCAN, with Bader's analysis of the density", "program": "our DFT code", "known_error": "In our tests on over 100 crystals, our DFT code's and VASP's mean charges of an element differed by 0.01 e in the median, and by about 0.3 e at most, in perchlorates, where our DFT code's match a calculation with all the electrons."}, "notes": ["Sites are numbered by element in the order of the structure's list, and are given only where an element's atoms differ by 0.05 e or more.", "A Bader charge is not an oxidation state: in a salt it's usually smaller, and in an alloy it also counts how the atoms share the space.", "Our own script averages the atoms' charges, and gives any maximum of the density on a bond between two like atoms of a non-metal or metalloid to those atoms.", "Electrons between the atoms, as in an electride, count as an atom's unless the density has a maximum there.", "The remaining notes are on the crystal's structure and ground state.", "r²SCAN can give a metal moments that are too large, or that the real one lacks, and can choose the wrong order."], "caution": "The crystal's structure or ground state is in some doubt; see the notes after the results.", "structure": {"cell": {"a": 8.786, "c": 3.285}, "sites": [["V", "2a", 0, 0, 0], ["V", "8i", 0.3328, 0, 0], ["Ga", "8h", 0.3318, 0.3318, 0]], "relaxed_in": "r²SCAN", "starting_structure": "a calculated one from the Alexandria database"}, "values": {"mean_charges_e": {"V": 0.46, "Ga": -0.58}, "charges_of_unlike_sites_e": {"V1": 0.52, "V2": 0.45}, "mean_basin_volumes_Å3": {"V": 12.5, "Ga": 16.0}}, "ground_state": {"method": "r²SCAN", "program": "our DFT code", "energy_above_hull_meV_per_atom": 74, "magnetic_order": "ferrimagnetic"}, "notes_on_the_results": {"notes": ["The remaining notes are on the crystal's structure and ground state.", "Another structure of this formula, one built by analogy with a form of Nb₅Ga₄, in space group P6_3/mcm, lies 31 meV per atom below the crystal.", "In its magnetic order, a distortion strains the crystal by up to 2.0% and shifts atoms by up to 0.07 Å, which is averaged out in the structure that is given."]}, "run_times": {"this_property": ["Our DFT code, r²SCAN single point with Bader charges (9 atoms, 768 k-points, spin-polarised): 37 s on 16 vCPUs (AMD EPYC)."]}}